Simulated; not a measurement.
{"subject": "A step of wet etching: the Si–Si bond of SiH₂(SiH₃)–SiH₃, attacked in water by F⁻, with 6 further water molecules", "context": "The cluster is a free molecule that stands for one site of silicon, with no lattice to hold it. The etchant is met in ammonium fluoride and buffered HF. Clusters and etchants are crossed systematically, so this needn't be a workable etch, and one step's rate isn't a film's etch rate.", "cluster_smiles": "[SiH3][SiH2:1][SiH3:2]", "etchant_smiles": "[F-:3]", "numbered_atoms": "1 is the centre, 2 leaves it, and 3 or an atom like it attacks. Protons on N, O, S and halogens are free to move, so the names are of the starting forms.", "total_charge": -1, "method": {"search": "A learned potential (OrbMol-v2), with a correction for the solvent that we fitted to DFT, searched at random for the complexes, intermediates and saddles, with protons passing directly or by way of the other molecules. It kept only paths on which the named etchant breaks the named bond, though a water may bind the centre too, and which leave the cluster's other bonds whole. So an attack by another of the molecules, on another bond or on a capping group may be faster. Most of that search ran on a quicker network that we taught to copy the potential, which then refined the lowest. All structures are closed shells, so no path by way of radicals, or of the solid's own electrons and holes, was searched.", "structures_and_vibrations": "B3LYP-D4 in PySCF, in a C-PCM continuum of water with SMD's radii (but at least 2 Å for metals), then converged the lowest candidates, followed each saddle downhill to both its ends by relaxations in short steps, and gave the vibrations, by differences of its forces. Its basis is def2-SVP on H to F, and def2-TZVP on heavier atoms without the main groups' f functions, with diffuse functions on N, chalcogens and halogens. Every structure, vibration and energy here is from DFT or beyond. ", "energies": "Final energies are single points by PySCF, in the def2-TZVPD basis with density fitting, in SMD's continuum of water at 25 °C, with SMD18's radii for Br and I and at least 2 Å for each metal. Elements past Kr have def2's scalar-relativistic core potentials, and there is no other relativity, no spin–orbit coupling and no counterpoise correction. The second continuum is C-PCM, with 1.2 times the van der Waals radii (1.32 Å for H, and at least 2.4 Å for metals) and no surface tensions. The values in a vacuum are on the same structures. There most ions with two or more negative charges don't bind their last electrons, which only the basis holds in. CCSD(T) is a composite estimate of its basis limit in a vacuum, with ωB97M-V's solvation energy added: Hartree–Fock in quadruple zeta, MP2's correlation extrapolated from triple and quadruple zeta (both by PySCF), and Psi4's DLPNO-CCSD(T) less its local MP2 in triple zeta, with its normal cut-offs, but for a tight one on pairs and looser ones on triples. The bases are jun-cc-pV(n+d)Z for H, B to F and Al to Cl, cc-pwCVnZ for the d block, and aug-cc-pwCVnZ less its highest diffuse shell for the heavier p block, with core potentials from Cu on. The d block's outer cores and the heavier p block's d shells are correlated, and other cores are frozen. On 14 small reactions of ours, the local approximation was 0.014 eV (0.6% of their mean size) from canonical CCSD(T) on average, and at most 0.04 eV (3%), and bound every complex a little too weakly.", "charges_and_bond_orders": "Charges, Wiberg's bond orders (both in intrinsic atomic orbitals) and frontier levels are ωB97M-V's in SMD. Atoms are numbered by their lines in that point's own structure, and angles are in degrees.", "free_energies": "A free energy adds to each method's energy the zero-point and thermal terms of a rigid rotor and harmonic oscillator, with Grimme's free-rotor entropy for soft modes, at 1 mol/L. Each state is the lowest arrangement that was found for it, with no symmetry number or entropy of conformers, so values are for one bond. Changes of conformer and of hydrogen bonds, the moves of protons away from an intermediate's centre or within the reactants' and products' complexes, and a metal's uptake of water are all taken to be fast.", "barriers_and_rates": "The barrier is the largest rise in free energy along the path, from the separate reactants, their complex, or any intermediate that is reached before that rise's top. B3LYP-D4, with estimated thermal terms, judges which minima off the path are so reached. But where such a minimum seemed deep enough to raise the barrier, and its way in lay within about 30 kJ/mol of that top, ωB97M-V at 25 °C settles it for all methods. Every method's barrier is along the path that is lowest by ωB97M-V, which needn't be its own lowest. Rates are Eyring's, with no tunnelling or recrossing. The continuum is that of pure water at 25 °C at every temperature, which is a rough stand-in for a hot or concentrated bath, and its own entropy is counted in the energy. Bringing molecules together costs a gas's entropy here, so a barrier from the separate reactants probably grows too fast with temperature, by roughly 15 kJ/mol in 100 K, and these rates give no reliable activation energy."}, "known_errors": "These calculations missed their check against measurements, in every method. On 31 measured rates of molecules in water, ωB97M-V's barriers are 13 kJ/mol (17%) off on average, which is over a hundredfold in rate. It orders 49 of 53 clearly different pairs of molecules' rates rightly, but its differences are about as far off as the measured ones are large. Against 19 etch rates of Si, Ge and their compounds, each taken as one site's barrier, it's 27 kJ/mol (30%) off, and orders only 16 of 21 clear pairs rightly, so it doesn't predict selectivities. Its 22 activation energies are 30 kJ/mol (51%) too low on average. No molecule tested an oxidation, fluoride's attack on Si, or any bond of Si or Ge but Si–O, and nothing tested HfO₂, ZrO₂, a low-k film or any III–V compound but AlN. For Si–Si and Si–H bonds, ωB97M-V's barriers are 4 kJ/mol (5%) off on average against five etch rates of silicon, in baths with no oxidant. In our own tests, three new searches in place of the one, with an earlier and less thorough way of following them up, moved 102 barriers by 4 kJ/mol (6%) on average, 13 of them by over 10, and by at most 26. Converging and vibrating the structures again in a triple-zeta basis on every atom moved 21 smaller cases' barriers by 1.2 kJ/mol (1.4%) on average, and by at most 4. The forces leave out the grid's response. Adding it, on a finer grid, moved 34 structures' free energies by 0.3 kJ/mol on average (0.4% of a typical barrier), and by at most 3.", "separate_reactants": {"about": "The zero of every level is the cluster alone at 1 mol/L, and the etchant together with its waters at 1 mol/L, each in the continuum. The etchant's waters are arranged as in a further search, for forms with fewer hydrogen bonds, whose softer vibrations lower the free energy. ", "cluster": {"centre": "Si2", "centre's_charge": 0.2, "centre's_neighbours": [{"atoms": "Si2–Si3", "group": "SiH₃, which leaves", "length_ang": 2.348, "bond_order": 1.01, "charge": 0.4}, {"atoms": "Si2–Si1", "group": "SiH₃", "length_ang": 2.347, "bond_order": 1.01, "charge": 0.4, "angle_from_the_leaving_atom": 111}, {"atoms": "Si2–H7", "group": "H", "length_ang": 1.489, "bond_order": 0.96, "charge": -0.11, "angle_from_the_leaving_atom": 110}, {"atoms": "Si2–H8", "group": "H", "length_ang": 1.489, "bond_order": 0.96, "charge": -0.11, "angle_from_the_leaving_atom": 110}], "highest_filled_eV": -9.796, "lowest_empty_eV": 1.121}, "etchant_with_its_waters": {"molecules": "F⁻ + 6 H₂O", "highest_filled_eV": -11.14, "imaginary_modes_counted_as_real_per_cm": ["4i"]}}, "mechanism": "associative: the centre takes a new group, and the bond breaks afterwards", "lowest_path_found": [{"point": "the reactants' complex", "molecules": "Si₃H₈ + F⁻ + 6 H₂O", "free_energy_at_25_C_kJ_per_mol": {"ωB97M-V": 43.5, "PBE0-D3(BJ)": 44.7, "r²SCAN-D4": 40.8, "LC-ωPBE-D3(BJ)": 49.0, "ωB97M-V in C-PCM": 38.0}, "energy_without_thermal_terms_by_ωB97M-V_kJ_per_mol": -32.3, "centre": "Si2", "centre's_charge": 0.21, "centre's_neighbours": [{"atoms": "Si2–Si3", "group": "SiH₃, which leaves", "length_ang": 2.344, "bond_order": 1.0, "charge": 0.41}, {"atoms": "Si2–Si1", "group": "SiH₃", "length_ang": 2.348, "bond_order": 1.0, "charge": 0.4, "angle_from_the_leaving_atom": 112}, {"atoms": "Si2–H14", "group": "H", "length_ang": 1.496, "bond_order": 0.94, "charge": -0.14, "angle_from_the_leaving_atom": 109}, {"atoms": "Si2–H15", "group": "H", "length_ang": 1.487, "bond_order": 0.96, "charge": -0.12, "angle_from_the_leaving_atom": 111}], "imaginary_modes_counted_as_real_per_cm": ["14i"]}, {"point": "saddle 1", "what": "Between the two ends of its descents, Si2–F4 forms.", "unstable_mode_per_cm": "96i", "that_mode_mostly_changes": ["Si2–F4"], "free_energy_at_25_C_kJ_per_mol": {"ωB97M-V": 76.9, "PBE0-D3(BJ)": 78.0, "r²SCAN-D4": 78.5, "LC-ωPBE-D3(BJ)": 84.7, "ωB97M-V in C-PCM": 73.1}, "energy_without_thermal_terms_by_ωB97M-V_kJ_per_mol": 1.3, "centre": "Si2", "centre's_charge": 0.38, "centre's_neighbours": [{"atoms": "Si2–Si3", "group": "SiH₃, which leaves", "length_ang": 2.414, "bond_order": 0.89, "charge": 0.26}, {"atoms": "Si2–Si1", "group": "SiH₃", "length_ang": 2.341, "bond_order": 0.99, "charge": 0.36, "angle_from_the_leaving_atom": 96}, {"atoms": "Si2–F4", "group": "F", "length_ang": 2.144, "bond_order": 0.17, "charge": -0.69, "hydrogen_bonds_accepted": 2, "angle_from_the_leaving_atom": 178}, {"atoms": "Si2–H14", "group": "H", "length_ang": 1.482, "bond_order": 0.93, "charge": -0.14, "angle_from_the_leaving_atom": 96}, {"atoms": "Si2–H15", "group": "H", "length_ang": 1.485, "bond_order": 0.93, "charge": -0.14, "angle_from_the_leaving_atom": 98}]}, {"point": "intermediate 1", "what": "an adduct", "molecules": "Si₃H₈F⁻ + 6 H₂O", "free_energy_at_25_C_kJ_per_mol": {"ωB97M-V": 67.4, "PBE0-D3(BJ)": 67.3, "r²SCAN-D4": 67.2, "LC-ωPBE-D3(BJ)": 76.2, "ωB97M-V in C-PCM": 61.4}, "energy_without_thermal_terms_by_ωB97M-V_kJ_per_mol": -4.8, "centre": "Si2", "centre's_charge": 0.45, "centre's_neighbours": [{"atoms": "Si2–Si3", "group": "SiH₃, which leaves", "length_ang": 2.439, "bond_order": 0.86, "charge": 0.22}, {"atoms": "Si2–Si1", "group": "SiH₃", "length_ang": 2.344, "bond_order": 0.98, "charge": 0.34, "angle_from_the_leaving_atom": 93}, {"atoms": "Si2–F4", "group": "F", "length_ang": 1.999, "bond_order": 0.22, "charge": -0.67, "hydrogen_bonds_accepted": 2, "angle_from_the_leaving_atom": 177}, {"atoms": "Si2–H14", "group": "H", "length_ang": 1.488, "bond_order": 0.91, "charge": -0.16, "angle_from_the_leaving_atom": 94}, {"atoms": "Si2–H15", "group": "H", "length_ang": 1.489, "bond_order": 0.92, "charge": -0.15, "angle_from_the_leaving_atom": 95}]}, {"point": "held point 1", "what": "No lower saddle was found for this part, in which Si2–Si3 breaks. In its place this is the structure relaxed with Si2–Si3 held apart, from which DFT falls to the bonded side when it's let go.", "force_left_on_that_bond_eV_per_ang": 0.13, "free_energy_at_25_C_kJ_per_mol": {"ωB97M-V": 105.3, "PBE0-D3(BJ)": 112.7, "r²SCAN-D4": 112.9, "LC-ωPBE-D3(BJ)": 127.0, "ωB97M-V in C-PCM": 96.8}, "energy_without_thermal_terms_by_ωB97M-V_kJ_per_mol": 44.0, "centre": "Si2", "centre's_charge": 0.9, "centre's_neighbours": [{"atoms": "Si2–Si3", "group": "SiH₃, which leaves", "length_ang": 4.216, "bond_order": 0, "charge": -0.31}, {"atoms": "Si2–Si1", "group": "SiH₃", "length_ang": 2.352, "bond_order": 0.98, "charge": 0.35, "angle_from_the_leaving_atom": 71}, {"atoms": "Si2–F4", "group": "F", "length_ang": 1.645, "bond_order": 0.59, "charge": -0.6, "hydrogen_bonds_accepted": 0, "angle_from_the_leaving_atom": 173}, {"atoms": "Si2–H14", "group": "H", "length_ang": 1.473, "bond_order": 0.92, "charge": -0.16, "angle_from_the_leaving_atom": 80}, {"atoms": "Si2–H15", "group": "H", "length_ang": 1.482, "bond_order": 0.92, "charge": -0.16, "angle_from_the_leaving_atom": 70}]}, {"point": "intermediate 2", "what": "an intermediate with the bond broken and a new group on the centre", "molecules": "Si₂H₅F + SiH₃⁻ + 6 H₂O", "free_energy_at_25_C_kJ_per_mol": {"ωB97M-V": 105.0, "PBE0-D3(BJ)": 115.5, "r²SCAN-D4": 114.0, "LC-ωPBE-D3(BJ)": 131.7, "ωB97M-V in C-PCM": 93.3}, "energy_without_thermal_terms_by_ωB97M-V_kJ_per_mol": 29.9, "centre": "Si2", "centre's_charge": 0.89, "centre's_neighbours": [{"atoms": "Si2–Si3", "group": "SiH₃, which leaves", "length_ang": 4.065, "bond_order": 0, "charge": -0.28}, {"atoms": "Si2–Si1", "group": "SiH₃", "length_ang": 2.345, "bond_order": 0.98, "charge": 0.35, "angle_from_the_leaving_atom": 81}, {"atoms": "Si2–F4", "group": "F", "length_ang": 1.665, "bond_order": 0.55, "charge": -0.62, "hydrogen_bonds_accepted": 0, "angle_from_the_leaving_atom": 87}, {"atoms": "Si2–H14", "group": "H", "length_ang": 1.471, "bond_order": 0.92, "charge": -0.16, "angle_from_the_leaving_atom": 45}, {"atoms": "Si2–H15", "group": "H", "length_ang": 1.48, "bond_order": 0.92, "charge": -0.16, "angle_from_the_leaving_atom": 159}]}, {"point": "held point 2", "what": "No lower saddle was found for this part, in which Si2–O6 forms. In its place this is the structure relaxed with Si2–O6 held apart, from which DFT falls to the bonded side when it's let go.", "force_left_on_that_bond_eV_per_ang": 0.12, "free_energy_at_25_C_kJ_per_mol": {"ωB97M-V": 113.6, "PBE0-D3(BJ)": 122.5, "r²SCAN-D4": 124.4, "LC-ωPBE-D3(BJ)": 137.1, "ωB97M-V in C-PCM": 104.1}, "energy_without_thermal_terms_by_ωB97M-V_kJ_per_mol": 48.0, "centre": "Si2", "centre's_charge": 0.9, "centre's_neighbours": [{"atoms": "Si2–Si3", "group": "SiH₃, which leaves", "length_ang": 4.041, "bond_order": 0, "charge": -0.28}, {"atoms": "Si2–Si1", "group": "SiH₃", "length_ang": 2.353, "bond_order": 0.98, "charge": 0.35, "angle_from_the_leaving_atom": 71}, {"atoms": "Si2–F4", "group": "F", "length_ang": 1.646, "bond_order": 0.59, "charge": -0.6, "hydrogen_bonds_accepted": 0, "angle_from_the_leaving_atom": 91}, {"atoms": "Si2–O6", "group": "OH₂", "length_ang": 3.366, "bond_order": 0.04, "charge": -0.85, "hydrogen_bonds_accepted": 0, "angle_from_the_leaving_atom": 87}, {"atoms": "Si2–H14", "group": "H", "length_ang": 1.484, "bond_order": 0.92, "charge": -0.16, "angle_from_the_leaving_atom": 162}, {"atoms": "Si2–H15", "group": "H", "length_ang": 1.477, "bond_order": 0.92, "charge": -0.16, "angle_from_the_leaving_atom": 56}]}, {"point": "intermediate 3", "what": "an intermediate with the bond broken and a new group on the centre", "molecules": "Si₂H₇OF + SiH₃⁻ + 5 H₂O", "free_energy_at_25_C_kJ_per_mol": {"ωB97M-V": 101.4, "PBE0-D3(BJ)": 111.9, "r²SCAN-D4": 111.0, "LC-ωPBE-D3(BJ)": 127.2, "ωB97M-V in C-PCM": 87.8}, "energy_without_thermal_terms_by_ωB97M-V_kJ_per_mol": 26.5, "centre": "Si2", "centre's_charge": 0.88, "centre's_neighbours": [{"atoms": "Si2–Si3", "group": "SiH₃, which leaves", "length_ang": 4.035, "bond_order": 0, "charge": -0.28}, {"atoms": "Si2–Si1", "group": "SiH₃", "length_ang": 2.343, "bond_order": 0.97, "charge": 0.35, "angle_from_the_leaving_atom": 79}, {"atoms": "Si2–F4", "group": "F", "length_ang": 1.689, "bond_order": 0.51, "charge": -0.64, "hydrogen_bonds_accepted": 0, "angle_from_the_leaving_atom": 95}, {"atoms": "Si2–O8", "group": "OH₂", "length_ang": 2.337, "bond_order": 0.21, "charge": -0.77, "hydrogen_bonds_accepted": 0, "angle_from_the_leaving_atom": 87}, {"atoms": "Si2–H14", "group": "H", "length_ang": 1.473, "bond_order": 0.91, "charge": -0.17, "angle_from_the_leaving_atom": 43}, {"atoms": "Si2–H15", "group": "H", "length_ang": 1.48, "bond_order": 0.92, "charge": -0.17, "angle_from_the_leaving_atom": 156}]}, {"point": "saddle 2", "what": "Between the two ends of its descents, H24 moves from O7 to Si3 and H26 moves from O8 to O7.", "unstable_mode_per_cm": "1280i", "that_mode_mostly_changes": ["O7–H24", "Si3–H24"], "free_energy_at_25_C_kJ_per_mol": {"ωB97M-V": 119.3, "PBE0-D3(BJ)": 122.3, "r²SCAN-D4": 113.1, "LC-ωPBE-D3(BJ)": 136.3, "ωB97M-V in C-PCM": 104.5}, "energy_without_thermal_terms_by_ωB97M-V_kJ_per_mol": 54.3, "centre": "Si2", "centre's_charge": 0.89, "centre's_neighbours": [{"atoms": "Si2–Si3", "group": "SiH₃, which leaves", "length_ang": 4.011, "bond_order": 0, "charge": 0.04}, {"atoms": "Si2–Si1", "group": "SiH₃", "length_ang": 2.347, "bond_order": 0.97, "charge": 0.34, "angle_from_the_leaving_atom": 79}, {"atoms": "Si2–F4", "group": "F", "length_ang": 1.716, "bond_order": 0.47, "charge": -0.66, "hydrogen_bonds_accepted": 0, "angle_from_the_leaving_atom": 98}, {"atoms": "Si2–O8", "group": "OH₂", "length_ang": 2.135, "bond_order": 0.29, "charge": -0.76, "hydrogen_bonds_accepted": 0, "angle_from_the_leaving_atom": 85}, {"atoms": "Si2–H14", "group": "H", "length_ang": 1.477, "bond_order": 0.9, "charge": -0.18, "angle_from_the_leaving_atom": 43}, {"atoms": "Si2–H15", "group": "H", "length_ang": 1.481, "bond_order": 0.91, "charge": -0.17, "angle_from_the_leaving_atom": 157}], "other_changing_bonds": [{"atoms": "Si3–H24", "length_ang": 1.81, "bond_order": 0.6}, {"atoms": "O7–H24", "length_ang": 1.286, "bond_order": 0.36}]}, {"point": "the products' complex", "molecules": "Si₂H₆OF⁻ + SiH₄ + 5 H₂O", "free_energy_at_25_C_kJ_per_mol": {"ωB97M-V": -20.9, "PBE0-D3(BJ)": 3.5, "r²SCAN-D4": -7.5, "LC-ωPBE-D3(BJ)": -4.0, "ωB97M-V in C-PCM": -27.6}, "energy_without_thermal_terms_by_ωB97M-V_kJ_per_mol": -89.1, "centre": "Si2", "centre's_charge": 0.91, "centre's_neighbours": [{"atoms": "Si2–Si3", "group": "SiH₄, which leaves", "length_ang": 4.381, "bond_order": 0, "charge": 0.57}, {"atoms": "Si2–Si1", "group": "SiH₃", "length_ang": 2.359, "bond_order": 0.95, "charge": 0.3}, {"atoms": "Si2–F4", "group": "F", "length_ang": 1.862, "bond_order": 0.35, "charge": -0.66, "hydrogen_bonds_accepted": 1}, {"atoms": "Si2–O8", "group": "OH", "length_ang": 1.82, "bond_order": 0.5, "charge": -0.88, "hydrogen_bonds_accepted": 2}, {"atoms": "Si2–H14", "group": "H", "length_ang": 1.483, "bond_order": 0.89, "charge": -0.2}, {"atoms": "Si2–H15", "group": "H", "length_ang": 1.489, "bond_order": 0.9, "charge": -0.19}]}], "barrier": {"at_25_C_kJ_per_mol": {"ωB97M-V": 119.3, "PBE0-D3(BJ)": 122.5, "r²SCAN-D4": 124.4, "LC-ωPBE-D3(BJ)": 137.1, "ωB97M-V in C-PCM": 104.5}, "range_over_the_methods_kJ_per_mol": 32.6, "that_range_as_percent_of_ωB97M-V's_barrier": 27, "by_ωB97M-V_it_runs": "from the separate reactants to saddle 2", "its_parts_by_ωB97M-V_kJ_per_mol": {"energy_in_a_vacuum": -24.5, "the_continuum": 78.9, "zero_point_energy": -0.9, "thermal_enthalpy": -7.4, "minus_T_times_entropy": 73.3}, "the_same_rise_by_the_structures'_B3LYP-D4_kJ_per_mol": 133.1}, "rates": [{"celsius": 25, "barrier_by_ωB97M-V_kJ_per_mol": 119.3, "log10_of_the_rate_per_second_with_1_mol_per_L_of_etchant": {"ωB97M-V": -8.1, "PBE0-D3(BJ)": -8.7, "r²SCAN-D4": -9.0, "LC-ωPBE-D3(BJ)": -11.2, "ωB97M-V in C-PCM": -5.5}, "log10_of_the_dilute_rate_constant_from_the_separate_reactants_by_ωB97M-V_L_per_mol_s": -8.1}, {"celsius": 80, "barrier_by_ωB97M-V_kJ_per_mol": 132.2, "log10_of_the_rate_per_second_with_1_mol_per_L_of_etchant": {"ωB97M-V": -6.7, "PBE0-D3(BJ)": -7.1, "r²SCAN-D4": -7.2, "LC-ωPBE-D3(BJ)": -9.2, "ωB97M-V in C-PCM": -4.5}}], "another_path": {"mechanism": "associative: the centre takes a new group, and the bond breaks afterwards", "points": ["the reactants' complex", "saddle 1", "intermediate 1", "held point 1", "intermediate 2", {"point": "saddle 3", "what": "Between the two ends of its descents, Si2–O8 forms, H24 moves from O7 to Si3 and H25 moves from O8 to O7.", "unstable_mode_per_cm": "1283i", "that_mode_mostly_changes": ["O7–H24", "Si3–H24"], "free_energy_at_25_C_kJ_per_mol": {"ωB97M-V": 122.0, "PBE0-D3(BJ)": 125.2, "r²SCAN-D4": 115.7, "LC-ωPBE-D3(BJ)": 139.7, "ωB97M-V in C-PCM": 109.2}, "energy_without_thermal_terms_by_ωB97M-V_kJ_per_mol": 58.4, "centre": "Si2", "centre's_charge": 0.88, "centre's_neighbours": [{"atoms": "Si2–Si3", "group": "SiH₃, which leaves", "length_ang": 3.985, "bond_order": 0, "charge": 0.04}, {"atoms": "Si2–Si1", "group": "SiH₃", "length_ang": 2.344, "bond_order": 0.98, "charge": 0.35, "angle_from_the_leaving_atom": 78}, {"atoms": "Si2–F4", "group": "F", "length_ang": 1.674, "bond_order": 0.54, "charge": -0.63, "hydrogen_bonds_accepted": 0, "angle_from_the_leaving_atom": 96}, {"atoms": "Si2–O8", "group": "OH₂", "length_ang": 2.465, "bond_order": 0.16, "charge": -0.74, "hydrogen_bonds_accepted": 1, "angle_from_the_leaving_atom": 83}, {"atoms": "Si2–H14", "group": "H", "length_ang": 1.473, "bond_order": 0.91, "charge": -0.17, "angle_from_the_leaving_atom": 43}, {"atoms": "Si2–H15", "group": "H", "length_ang": 1.479, "bond_order": 0.92, "charge": -0.16, "angle_from_the_leaving_atom": 154}], "other_changing_bonds": [{"atoms": "Si3–H24", "length_ang": 1.809, "bond_order": 0.6}, {"atoms": "O7–H24", "length_ang": 1.29, "bond_order": 0.35}]}, "the products' complex"], "barrier_at_25_C_kJ_per_mol": {"ωB97M-V": 122.0, "PBE0-D3(BJ)": 125.2, "r²SCAN-D4": 115.7, "LC-ωPBE-D3(BJ)": 139.7, "ωB97M-V in C-PCM": 109.2}}, "net_reaction": {"about": "That bond's reaction with the neutral reagent, between separate molecules in the continuum with no explicit water, each at 1 mol/L but for water, which is pure. Against eight measured equilibria, ωB97M-V's net reactions are 28 kJ/mol (109%) too favourable for the four in which HF replaces a borate's OH, and 6 (47%) off on average for the rest. Against the NBS tables (Wagman et al., J. Phys. Chem. Ref. Data 11, Suppl. 2, 1982), ωB97M-V in SMD hydrates a lone HF 14 kJ/mol (43%) too weakly, and a water 4 kJ/mol (16%) too strongly, which by itself makes the side with HF too high.", "smiles": "F + [SiH3][SiH2][SiH3] >> F[SiH2][SiH3] + [SiH4]", "free_energy_at_25_C_kJ_per_mol": {"ωB97M-V": -104.9, "PBE0-D3(BJ)": -81.4, "r²SCAN-D4": -97.3, "LC-ωPBE-D3(BJ)": -89.7, "CCSD(T)": -98.3, "ωB97M-V in C-PCM": -106.2}, "energy_without_thermal_terms_by_ωB97M-V_kJ_per_mol": -98.1}, "other_saddles_or_held_points": {"about": "These are the structures' own B3LYP-D4 energies, with no thermal terms, above the reactants' complex. None is on the paths above.", "list": [{"between": ["intermediate 3", "intermediate 1"], "is_a_saddle": true, "energy_kJ_per_mol": 112.2, "changing_bonds_ang": ["Si–Si 3.05", "Si–O 3.52"]}]}, "starts_in_the_search": 8452, "series": ["Si–SiH₃, with H or SiH₃ on the centre, in which what changes is the number of SiH₃ groups on the centre", "Si(SiH₃)–SiH₃, with H or OH on the centre, in which what changes is the number of OH groups on the centre", "Si(SiH₃)–SiH₃, with H or F on the centre, in which what changes is the number of F groups on the centre", "MH₂ with two M′H₃ groups, one of which leaves, in which what changes is the elements M and M′", "SiH₂(SiH₃)–SiH₃ with each etchant"], "structures_ang": {"the separate cluster": ["Si 0.111 -1.782 0.814", "Si -0.860 0.305 0.353", "Si 0.521 1.559 -1.073", "H 0.327 -2.533 -0.451", "H 1.427 -1.596 1.481", "H -0.759 -2.597 1.703", "H -2.189 0.105 -0.289", "H -1.071 1.049 1.626", "H -0.070 2.893 -1.359", "H 0.709 0.839 -2.360", "H 1.854 1.757 -0.445"], "the reactants' complex": ["Si 1.044 1.450 -2.353", "Si 1.438 2.823 -0.491", "Si 2.674 1.716 1.165", "F 0.136 0.455 0.484", "O -0.613 -0.265 2.874", "O -3.045 -1.890 -0.130", "O 0.776 -1.919 -0.261", "O -1.182 -2.450 -2.194", "O -2.332 0.800 -0.228", "O -1.072 -2.752 1.685", "H -0.391 1.093 -2.492", "H 1.450 2.137 -3.613", "H 1.838 0.197 -2.266", "H 2.202 4.025 -0.948", "H 0.157 3.343 0.056", "H 3.959 2.435 1.415", "H 1.958 1.668 2.465", "H 3.037 0.337 0.753", "H -1.416 0.235 3.083", "H -0.316 0.081 1.988", "H -2.331 1.087 -1.153", "H -2.425 -2.232 0.555", "H -2.862 -0.920 -0.155", "H 0.600 -0.968 0.004", "H -0.393 -2.292 -1.631", "H -1.924 -2.298 -1.568", "H 1.738 -2.014 -0.301", "H -1.367 0.702 0.008", "H -0.986 -1.932 2.225", "H -0.352 -2.651 1.025"], "saddle 1": ["Si -1.810 -1.480 1.643", "Si -0.747 -1.549 -0.442", "Si 1.019 -3.055 0.219", "F -2.270 -0.193 -1.104", "O 0.134 2.771 -1.994", "O -1.718 2.168 -0.026", "O -1.397 0.841 -3.416", "O 2.198 0.438 1.329", "O -0.071 1.788 2.180", "O 2.481 1.405 -1.282", "H -2.752 -0.353 1.869", "H -0.799 -1.447 2.738", "H -2.579 -2.746 1.820", "H 0.138 -0.436 -0.860", "H -1.344 -2.397 -1.505", "H 1.985 -2.415 1.177", "H 1.882 -3.542 -0.904", "H 0.571 -4.295 0.931", "H 0.954 2.296 -1.730", "H -0.498 2.617 -1.249", "H -1.180 1.986 0.778", "H -1.960 1.278 -0.386", "H -0.811 1.540 -3.050", "H -1.760 0.412 -2.604", "H 2.976 0.645 1.871", "H 2.126 -0.533 1.358", "H -0.439 1.331 2.951", "H 0.723 1.265 1.925", "H 2.558 0.633 -1.862", "H 2.390 1.029 -0.377"], "intermediate 1": ["Si -1.198 -0.925 1.823", "Si -0.982 -1.824 -0.330", "Si -0.295 -4.011 0.502", "F -1.504 -0.056 -1.103", "O -0.652 3.610 -2.436", "O -1.768 2.475 -0.213", "O 0.529 1.051 -2.479", "O 2.795 -1.210 0.770", "O 0.475 2.646 1.407", "O 2.162 1.323 -0.261", "H -1.849 -1.921 2.725", "H -1.961 0.346 1.955", "H 0.162 -0.682 2.387", "H 0.274 -1.616 -1.100", "H -2.185 -2.341 -1.039", "H -1.361 -4.777 1.231", "H 0.856 -3.984 1.467", "H 0.162 -4.954 -0.575", "H -1.095 3.288 -1.607", "H -0.048 4.308 -2.142", "H -1.738 1.533 -0.503", "H -1.016 2.550 0.422", "H 0.205 1.974 -2.581", "H -0.219 0.591 -2.030", "H 2.204 -1.378 1.522", "H 2.557 -1.894 0.124", "H 0.389 2.132 2.224", "H 1.117 2.134 0.845", "H 1.618 1.190 -1.076", "H 2.366 0.421 0.071"], "held point 1": ["Si -2.273 1.314 -1.230", "Si -1.046 1.563 0.761", "Si -2.523 -2.380 0.569", "F -0.649 3.153 0.901", "O 0.030 -1.601 2.846", "O 0.884 -0.119 -2.570", "O 2.366 -0.957 1.379", "O 0.697 -1.967 -0.603", "O 3.017 1.621 0.794", "O 1.663 2.251 -1.493", "H -1.722 2.236 -2.259", "H -2.199 -0.076 -1.739", "H -3.696 1.670 -0.994", "H 0.224 0.817 0.779", "H -1.842 1.251 1.971", "H -3.203 -3.460 1.408", "H -2.895 -2.937 -0.802", "H -3.638 -1.342 0.655", "H 0.752 -0.803 -1.859", "H -0.609 -1.792 2.118", "H 2.252 2.654 -2.149", "H 0.070 -0.132 -3.095", "H 0.855 -1.351 2.380", "H 3.193 -1.425 1.568", "H -0.185 -2.023 -0.156", "H 1.309 -1.636 0.094", "H 2.526 1.872 -0.030", "H 2.669 2.209 1.481", "H 1.354 1.405 -1.910", "H 2.622 -0.017 1.185"], "intermediate 2": ["Si 1.669 0.408 2.979", "Si 0.538 1.643 1.338", "Si 2.656 -0.851 -1.073", "F 1.603 2.840 0.887", "O -1.220 -0.156 1.880", "O -0.393 -2.370 0.580", "O -0.002 -0.044 -2.892", "O -1.513 2.088 -1.968", "O -2.994 0.513 -0.198", "O -1.894 -1.649 -1.606", "H 3.063 0.901 3.154", "H 1.721 -1.035 2.643", "H 0.970 0.555 4.286", "H 0.267 0.949 0.069", "H -0.611 2.433 1.834", "H 4.020 -1.445 -1.424", "H 2.259 -1.961 -0.090", "H 3.151 0.125 -0.006", "H -1.526 -0.335 2.782", "H -0.914 -1.027 1.507", "H 0.541 -2.224 0.335", "H -0.903 -2.183 -0.249", "H 0.199 -0.121 -3.838", "H 0.866 -0.256 -2.416", "H -0.941 1.378 -2.347", "H -2.053 2.397 -2.710", "H -2.498 1.150 -0.763", "H -2.424 0.366 0.588", "H -2.394 -0.941 -1.136", "H -1.241 -1.148 -2.146"], "held point 2": ["Si -1.172 0.365 -1.640", "Si 0.666 0.622 -3.087", "Si 1.225 2.923 0.187", "F 0.410 1.964 -4.005", "O -0.031 -0.581 2.738", "O 1.505 -2.027 -1.187", "O -1.641 -2.580 1.897", "O -0.870 -3.373 -0.595", "O 2.033 -0.218 0.905", "O -1.488 1.785 2.431", "H -2.074 1.538 -1.781", "H -1.936 -0.851 -2.029", "H -0.754 0.234 -0.227", "H 0.767 -0.486 -4.070", "H 1.971 0.829 -2.426", "H 0.108 3.510 1.067", "H 0.422 2.974 -1.113", "H 1.963 4.246 -0.009", "H -0.543 0.255 2.639", "H 0.727 -0.483 2.116", "H 1.897 0.760 0.689", "H 1.677 -1.391 -0.459", "H 0.662 -2.476 -0.950", "H -1.556 -3.293 2.548", "H -1.555 -3.040 -1.195", "H -1.167 -3.089 0.307", "H -1.037 -1.857 2.220", "H 2.931 -0.270 1.270", "H -2.233 1.617 1.832", "H -0.908 2.392 1.929"], "intermediate 3": ["Si 3.107 1.498 -0.131", "Si 1.348 0.965 1.322", "Si 1.620 -2.437 -0.829", "F 2.205 0.379 2.654", "O -2.355 -0.261 2.402", "O -1.888 -2.155 0.481", "O -0.005 -0.055 -2.430", "O 0.105 1.846 -0.450", "O -2.474 1.641 0.466", "O -2.599 -0.367 -1.503", "H 4.381 0.863 0.304", "H 3.322 2.973 -0.128", "H 2.836 1.086 -1.531", "H 0.503 -0.208 1.040", "H 0.654 2.095 1.979", "H 0.793 -3.010 0.330", "H 2.760 -1.905 0.039", "H 2.281 -3.759 -1.220", "H -1.590 -0.172 2.990", "H -2.122 -1.000 1.782", "H -0.944 -2.359 0.345", "H -2.135 -1.574 -0.282", "H 0.341 0.098 -3.323", "H 0.529 -0.831 -2.056", "H -0.829 1.876 -0.132", "H 0.088 1.216 -1.212", "H -3.075 2.368 0.689", "H -2.458 1.037 1.254", "H -2.667 0.405 -0.901", "H -1.730 -0.249 -1.949"], "saddle 2": ["Si 3.110 1.514 -0.119", "Si 1.277 1.000 1.253", "Si 1.620 -2.357 -0.915", "F 2.175 0.485 2.621", "O -2.409 -0.169 2.412", "O -1.956 -2.143 0.565", "O 0.001 -0.098 -2.267", "O 0.124 1.707 -0.399", "O -2.485 1.669 0.413", "O -2.541 -0.435 -1.499", "H 4.364 0.869 0.359", "H 3.344 2.988 -0.105", "H 2.903 1.118 -1.536", "H 0.528 -0.261 1.074", "H 0.572 2.103 1.945", "H 0.824 -3.060 0.168", "H 2.829 -1.899 -0.131", "H 2.178 -3.541 -1.675", "H -1.638 -0.059 2.989", "H -2.183 -0.933 1.821", "H -1.021 -2.389 0.466", "H -2.156 -1.580 -0.228", "H 0.361 0.098 -3.146", "H 0.705 -1.060 -1.783", "H -0.821 1.798 -0.119", "H 0.106 1.047 -1.174", "H -3.022 2.447 0.625", "H -2.493 1.091 1.220", "H -2.665 0.359 -0.940", "H -1.633 -0.311 -1.892"], "the products' complex": ["Si 0.206 3.237 -0.058", "Si 1.300 1.182 -0.438", "Si 0.889 -2.864 1.190", "F 2.131 1.467 1.203", "O -1.988 0.138 1.733", "O 0.327 0.849 3.080", "O 0.582 -1.754 -2.868", "O 0.391 0.780 -1.963", "O -2.204 0.376 -1.052", "O -2.037 -2.282 -1.964", "H -0.782 3.131 1.055", "H -0.546 3.747 -1.242", "H 1.162 4.312 0.338", "H 0.807 -0.095 0.132", "H 2.641 1.211 -1.083", "H 1.622 -1.966 2.113", "H 1.551 -2.868 -0.137", "H 0.906 -4.244 1.740", "H -1.150 0.407 2.182", "H -2.039 -0.820 1.873", "H 0.162 1.652 3.596", "H 1.036 1.099 2.440", "H 1.227 -2.198 -2.297", "H -0.515 -2.413 1.052", "H 0.562 -0.812 -2.545", "H 0.468 1.432 -2.676", "H -1.306 0.561 -1.416", "H -2.085 0.327 -0.076", "H -2.202 -1.381 -1.605", "H -1.118 -2.213 -2.305"], "saddle 3": ["Si 2.215 2.579 0.174", "Si 0.672 1.370 1.460", "Si 2.334 -1.488 -0.764", "F 1.514 1.030 2.866", "O -2.252 -1.231 2.341", "O -1.011 -2.872 0.514", "O 0.031 -0.064 -2.263", "O -0.694 1.751 -0.556", "O -3.043 0.479 0.270", "O -2.136 -1.490 -1.564", "H 2.385 2.007 -1.184", "H 3.548 2.626 0.834", "H 1.735 3.981 0.025", "H 0.311 0.015 1.009", "H -0.463 2.151 1.999", "H 3.417 -2.261 -1.484", "H 1.845 -2.535 0.221", "H 3.147 -0.599 0.150", "H -1.607 -0.864 2.964", "H -1.732 -1.842 1.761", "H -0.051 -2.734 0.449", "H -1.385 -2.420 -0.288", "H 0.321 0.167 -3.159", "H 1.028 -0.664 -1.704", "H -0.396 1.123 -1.300", "H -0.774 2.634 -0.948", "H -2.252 1.011 0.028", "H -2.768 -0.040 1.060", "H -2.585 -0.831 -0.988", "H -1.354 -0.988 -1.924"]}, "run_times": ["search by a learned potential (OrbMol-v2) plus a model of solvation (30 atoms): 832 s on 32 vCPUs (AMD EPYC).", "convergence of saddles, with the descents to their ends, by B3LYP-D4 in C-PCM water, in PySCF, 6 runs (30 atoms): 487 to 1,056 s each on 8 vCPUs (AMD EPYC).", "relaxation of the lowest candidates by B3LYP-D4 in C-PCM water, in PySCF, 7 runs (30 atoms): 59 to 700 s each on 8 vCPUs (AMD EPYC, Intel Xeon).", "vibrations by B3LYP-D4 in C-PCM water, in PySCF, 10 runs (30 atoms): 536 to 773 s each on 32 vCPUs (AMD EPYC, Intel Xeon).", "def2-TZVPD single points in PySCF, in four functionals in SMD water, and in ωB97M-V also in C-PCM and a vacuum, 17 runs (2 to 30 atoms): 11 to 1,624 s each on 4 vCPUs (AMD EPYC, Intel Xeon).", "search by a learned potential (OrbMol-v2) plus a model of solvation, 2 runs (11 to 19 atoms): 46 to 645 s each on 16 vCPUs (AMD EPYC).", "relaxation of the lowest candidates by B3LYP-D4 in C-PCM water, in PySCF, 5 runs (2 to 19 atoms): 12 to 289 s each on 4 vCPUs (AMD EPYC).", "vibrations by B3LYP-D4 in C-PCM water, in PySCF, 4 runs (2 to 11 atoms): 7 to 121 s each on 4 vCPUs (AMD EPYC).", "vibrations by B3LYP-D4 in C-PCM water, in PySCF (19 atoms): 385 s on 16 vCPUs (AMD EPYC).", "search by a learned potential (OrbMol-v2) plus a model of solvation, 3 runs (2 to 8 atoms): 11 to 25 s each on 4 vCPUs (AMD EPYC)."]}